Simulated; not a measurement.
{"formula": "Cs3PaS8", "space_group": "I-42m", "property": "spin–orbit splittings at the band edges", "method": {"name": "r²SCAN with spin–orbit coupling", "program": "dft", "known_error": "In our tests on 11 semiconductors with no atom heavier than tellurium, r²SCAN's split-off energies were typically 5% under the measured ones (in Carrier and Wei, arXiv:cond-mat/0403409), while its gaps are usually too narrow, and its spin splittings have had only one test against measurement (Sakano et al., arXiv:1205.3005)."}, "notes": ["The bands, and so the gap, were made self-consistent with spin–orbit coupling, with no atom moved.", "Coordinates of k are in the reciprocal axes of the conventional cell.", "The remaining notes are on the crystal's structure and ground state.", "Few compounds of Pa have been made, so a missing competing phase is likelier than usual.", "The gap in r²SCAN+rVV10 is typically 20 to 30% too narrow, by our tests.", "With spin–orbit coupling a gap in r²SCAN+rVV10 is usually too narrow, so it needn't be nearer the real one than the gap without."], "structure": {"cell": {"a": 8.846, "c": 9.708}, "sites": [["Cs", "2a", 0, 0, 0], ["Cs", "4d", 0, 0.5, 0.25], ["Pa", "2b", 0, 0, 0.5], ["S", "8i", 0.1393, 0.1393, 0.2899], ["S", "8i", 0.2171, 0.2171, 0.4802]], "relaxed_in": "r²SCAN+rVV10", "starting_structure": "a guess, made by putting other elements into another crystal's structure, and relaxing or resizing it with learned potentials"}, "values": {"r²SCAN_gap_without_the_coupling_eV": 1.86, "r²SCAN_gap_with_the_coupling_eV": 1.66, "valence_top_at": "zone-boundary point k = (0.5, 0.5, 0)", "conduction_bottom_at": "near k = (0.5, 0, 0.33)", "valence_spin_splitting_meV": 0, "valence_spin_splitting_coefficient_α_eV_Å": "under 0.05", "conduction_spin_splitting_meV": 11, "conduction_spin_splitting_coefficient_α_eV_Å": 0.06}, "ground_state": {"method": "r²SCAN+rVV10", "program": "dft", "energy_above_hull_meV_per_atom": 0, "magnetic_order": "none"}, "notes_on_the_results": {"notes": ["Without the coupling, neither edge is a threefold level that lies clear of the other bands, so no split-off energy is given.", "Spins at the valence edge: the band's two branches lie within 1 meV of each other. Near the zone-boundary point k = (0.5, 0.5, 0) they have no splitting that is linear in k, or one with a coefficient under 0.05 eV Å. The fit gives about 0.026, which is too small to be resolved here.", "Spins at the conduction edge: the band's two branches lie 11 meV apart. The edge lies 0.108 Å⁻¹ from the zone-boundary point k = (0.5, 0, 0.5), where time reversal makes them meet, and 2.7 meV lower than the band there. Near that point they part by 2αk, with a linear coefficient α of 0.06 eV Å roughly along [0 0 1] and under 0.05 across it. The spins keep mostly to one axis, along [1 0 2]. Their component along it makes up 96% of their squared length, with each direction of k weighted by its splitting squared. The points that are equivalent to it, or nearly, have other axes, and over them all the share is 79%. Rashba's pattern makes up 3% of the spins' squared length, with the same weights."]}, "run_times": {"this_property": ["r²SCAN single point, 2 runs (12 atoms): 7 s (3×3×3 k-mesh) and 14 s (5×5×5 k-mesh) on 4 vCPUs (AMD EPYC).", "r²SCAN single point with band energies, 2 runs (12 atoms, 3×3×3 k-mesh): 14 s (bands at 22 k-points) and 28 s (bands at 38 k-points) on 4 vCPUs.", "r²SCAN+SOC single point with band energies (12 atoms, 3×3×3 k-mesh, with a search for the band edges over many further k-points): 21 s on 16 vCPUs (AMD EPYC).", "Together these used 9.8 vCPU-minutes."]}}